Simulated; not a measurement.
{"formula": "Ba5Al2Se8", "space_group": "Cmce", "property": "band gap", "method": {"name": "HSE06, without phonons or spin–orbit coupling, but for the values that name the coupling", "program": "dft", "known_error": "In our tests on 150 semiconductors to which it gave 1 to 4 eV, HSE06 missed the measured gap by 0.3 eV on average, and was up to about 1 eV too narrow in ionic ones."}, "notes": ["In our tests on 16 gaps under 4 eV, HSE06 with the coupling was 0.2 eV narrower than measured on average, and it can be 1 eV narrower in an ionic crystal.", "Coordinates of k are in the reciprocal axes of the conventional cell."], "structure": {"cell": {"a": 23.419, "b": 12.493, "c": 12.248}, "sites": [["Ba", "8e", 0.25, 0.2447, 0.25], ["Ba", "16g", 0.0971, 0.1581, 0.5054], ["Ba", "16g", 0.1007, 0.0055, 0.8444], ["Al", "8d", 0.2501, 0, 0], ["Al", "8f", 0, 0.1854, 0.2306], ["Se", "8f", 0, 0.0251, 0.3472], ["Se", "8f", 0, 0.146, 0.0347], ["Se", "16g", 0.0926, 0.246, 0.7574], ["Se", "16g", 0.187, 0.0005, 0.651], ["Se", "16g", 0.188, 0.1505, 0.0032]], "relaxed_in": "r²SCAN+rVV10", "starting_structure": "a calculated one from the Materials Cloud three-dimensional crystals database, as copied in the data set Massive Atomic Diversity"}, "values": {"band_gap_eV": 3.16, "gap_type": "direct", "valence_top_at": "zone-boundary point k = (1, 0, 0)", "conduction_bottom_at": "zone-boundary point k = (1, 0, 0)", "least_direct_gap_eV": 3.16, "band_gap_with_spin_orbit_eV": 3.11}, "ground_state": {"method": "r²SCAN+rVV10", "program": "dft", "energy_above_hull_meV_per_atom": 0, "band_gap_eV": 2.68, "magnetic_order": "none"}, "notes_on_the_results": {"notes": ["The gap with spin–orbit coupling is HSE06's, less the 0.05 eV that the coupling takes from the gap in r²SCAN on this structure."]}, "run_times": {"this_property": ["HSE06 single point (60 atoms, 4 k-points): 37 s on 32 vCPUs (Intel Xeon).", "r²SCAN single point, 2 runs (60 atoms): 43 s (3×3×3 k-mesh) and 46 s (6 k-points) on 16 vCPUs (Intel Xeon).", "r²SCAN single point with band energies, 2 runs (60 atoms, 6 k-points): 24 s (bands at 4 k-points) and 2.1 min (bands at 26 k-points) on 16 vCPUs (Intel Xeon).", "r²SCAN+SOC single point with band energies (60 atoms, 6 k-points, with a search for the band edges over many further k-points): 3.3 min on 16 vCPUs (Intel Xeon).", "Together these used 2.3 vCPU-hours.", "Of these, the runs added for a study of the band edges with spin–orbit coupling (methods run: r²SCAN, r²SCAN+SOC) used 1.9 vCPU-hours.", "A calculation may also rest on runs that weren't added for it."]}}